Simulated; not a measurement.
{"formula": "MgHfN2", "space_group": "R-3m", "property": "relaxed structure and formation energy", "method": {"name": "r²SCAN", "program": "dft", "known_error": "On compounds other than oxides and halides in our tests, it missed measured formation enthalpies by 0.06 eV per atom and volumes by 1.6% on average. Its competing phases and elements may have used any of our builds. Put on one zero, their energies agreed within 0.13 meV per atom in nine of ten, but about one magnetic run in fifty ended in another state."}, "notes": ["A learned potential took the relaxation's first steps, and DFT finished it. No distortion of lower symmetry was looked for, except any that an order of spins or orbitals brings, so the crystal may be unstable against one.", "The values with spin–orbit coupling rest on a further run, with no atom moved. All the others leave it out.", "The hull is built from a list of measured and predicted phases of these elements, in the same method. Most of those were relaxed by a learned potential and then loosely by DFT, which in a few left the potential's cell as it was.", "In our tests the cohesive energies of 22 transition metals missed by 0.4 eV per atom on average, and a compound carries its elements' errors in proportion.", "The formation energy is relative to hcp Mg, hcp Hf and N₂ molecules.", "The gap in r²SCAN is typically 20 to 30% too narrow, by our tests."], "structure": {"cell": {"a": 3.182, "c": 15.351}, "sites": [["Mg", "3a", 0, 0, 0], ["Hf", "3b", 0, 0, 0.5], ["N", "6c", 0, 0, 0.2456]], "relaxed_in": "r²SCAN", "before_relaxation": {"source": "a calculated one from the Alexandria database", "space_group": "R-3m", "cell": {"a": 3.196, "c": 15.427}, "sites": [["Mg", "3a", 0, 0, 0], ["Hf", "3b", 0, 0, 0.5], ["N", "6c", 0, 0, 0.2453]]}}, "values": {"formation_energy_eV_per_atom": -1.666, "energy_above_hull_meV_per_atom": 13, "cohesive_energy_eV_per_atom": 6.08, "band_gap_eV": 1.58, "gap_is_direct": false, "least_direct_gap_eV": 2.77, "density_g_per_cm3": 8.54, "volume_Å3_per_atom": 11.21, "magnetic_order": "none", "formation_energy_with_spin_orbit_eV_per_atom": -1.665, "band_gap_with_spin_orbit_eV": 1.55, "least_direct_gap_with_spin_orbit_eV": 2.69, "dimensions_of_bonding": 3, "is_polar": false, "nearest_neighbours_Å": {"Hf–N": 2.2, "Mg–N": 2.28}, "neighbours": {"Mg": "6 N at 2.28 Å [MgN₆ octahedron]", "Hf": "6 N at 2.20 Å, 6 Mg at 3.15 Å and 6 Hf at 3.18 Å [HfN₆ octahedron]", "N": "3 Hf at 2.20 Å and 3 Mg at 2.28 Å"}, "shortest_distances_of_other_pairs_Å": {"Mg–Mg": 3.18}, "lowest_mixture_of_other_formulas": [{"formula": "MgHf2N3", "space_group": "Pnma", "share_of_atoms": 0.75, "formation_energy_eV_per_atom": -1.772, "structure_is_from": "Alexandria"}, {"formula": "Mg3N2", "space_group": "Ia-3", "share_of_atoms": 0.208, "formation_energy_eV_per_atom": -0.922, "structure_is_from": "the Materials Project"}, {"formula": "N2", "space_group": "Pa-3", "share_of_atoms": 0.042, "formation_energy_eV_per_atom": -0.016, "structure_is_from": "the Materials Project"}], "energy_above_that_mixture_meV_per_atom": -144}, "notes_on_the_results": {"notes": ["Through its 6 N, Mg shares edges with 6 Mg and 6 Hf, and corners with 6 Hf. Through its 6 N, Hf shares edges with 6 Mg and 6 Hf, and corners with 6 Mg.", "The crystal lies 13 meV per atom above another structure of this formula, one built by analogy with a form of MgZrN₂, in space group I4_1/amd. That structure has a formation energy of −1.680 eV per atom and 11.1 Å³ per atom, and is listed with 8 atoms in its primitive cell. On its own mesh of k-points, that structure's gap is 1.2 eV in r²SCAN.", "The relaxed crystal is itself among the listed phases, one built by analogy with a form of CaHfN₂.", "No moments survive from a start with parallel spins.", "The band gap is indirect, from Γ to the zone-boundary point k = (0, 0.5, 1). The least direct gap lies at the zone-boundary point k = (0, 0.5, 1). Here k is in the reciprocal axes of the conventional cell."]}, "run_times": {"relaxation_and_ground_state": ["The learned potential PET-MAD, first guess at the structure, which DFT may not use (4 atoms): 8 s on 4 vCPUs (AMD EPYC).", "r²SCAN single point, 3 runs (4 atoms): from 3 s (196 k-points) to 5 s (864 k-points) on 4 vCPUs (AMD EPYC), summing to 13 s.", "r²SCAN relaxation (4 atoms, 196 k-points, 7 steps): 4 s on 4 vCPUs (AMD EPYC).", "r²SCAN single point with band energies, 2 runs (4 atoms, 196 k-points): 3 s (bands at 37 k-points) and 4 s (bands at 150 k-points) on 4 vCPUs (AMD EPYC).", "r²SCAN+SOC single point with band energies (4 atoms, 196 k-points, bands at 9 k-points): 4 s on 4 vCPUs (AMD EPYC).", "Together these used 2.4 vCPU-minutes."]}}